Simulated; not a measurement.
{"formula": "TlH2PO4", "space_group": "P-1", "property": "effective masses", "method": {"name": "r²SCAN without spin–orbit coupling or phonons, as the bare bands' conductivity masses, averaged over each edge's carriers at 300 K", "program": "The DFT code and BoltzTraP2 26.3.1", "known_error": "Without spin–orbit coupling, masses in compounds of Tl, Pb, Bi, Po or At can be far off, and in our tests on two lead chalcogenides were about four times the measured ones or more."}, "notes": ["A carrier's mass is the harmonic mean over directions.", "The distance to the next band is the least at one k-point, among the states within 0.1 eV of the edge.", "Spin–orbit coupling on its heavy atoms can change the masses markedly.", "Values are capped at 50 mₑ. A heavier mass is only rough, and the interpolation's noise can make it far too light.", "Coordinates of k are in the reciprocal axes of the conventional cell.", "The remaining notes are on the crystal's structure and ground state.", "The gap in r²SCAN is typically 20 to 30% too narrow, by our tests.", "With spin–orbit coupling a gap in r²SCAN is usually too narrow, so it needn't be nearer the real one than the gap without."], "caution": "The crystal's structure or ground state is in some doubt; see the notes after the results.", "structure": {"cell": {"a": 6.57, "b": 8.997, "c": 14.893, "alpha": 72.64, "beta": 88.34, "gamma": 90.14}, "sites": [["Tl", "2i", 0.2191, 0.4447, 0.1186], ["Tl", "2i", 0.2761, 0.424, 0.6258], ["Tl", "2i", 0.2156, 0.9326, 0.6304], ["Tl", "2i", 0.2775, 0.9389, 0.138], ["H", "2i", 0.0261, 0.7333, 0.4935], ["H", "2i", 0.0201, 0.7735, 0.9906], ["H", "2i", 0.2359, 0.128, 0.8205], ["H", "2i", 0.2396, 0.5575, 0.3169], ["H", "2i", 0.2517, 0.5841, 0.811], ["H", "2i", 0.256, 0.1089, 0.3131], ["H", "2i", 0.4727, 0.7375, 0.9891], ["H", "2i", 0.479, 0.7742, 0.4911], ["P", "2i", 0.2596, 0.803, 0.3761], ["P", "2i", 0.2537, 0.8258, 0.8737], ["P", "2i", 0.2652, 0.3011, 0.3767], ["P", "2i", 0.2698, 0.3285, 0.8783], ["O", "2i", 0.1199, 0.3568, 0.9505], ["O", "2i", 0.1121, 0.8618, 0.9517], ["O", "2i", 0.1187, 0.6861, 0.4525], ["O", "2i", 0.1092, 0.203, 0.4462], ["O", "2i", 0.1436, 0.7318, 0.8204], ["O", "2i", 0.1665, 0.4577, 0.3165], ["O", "2i", 0.1657, 0.2295, 0.8207], ["O", "2i", 0.1488, 0.9491, 0.3235], ["O", "2i", 0.3209, 0.489, 0.8012], ["O", "2i", 0.3459, 0.7118, 0.313], ["O", "2i", 0.3369, 0.9815, 0.8126], ["O", "2i", 0.3235, 0.2145, 0.3018], ["O", "2i", 0.4312, 0.7204, 0.9269], ["O", "2i", 0.4567, 0.3399, 0.4202], ["O", "2i", 0.4349, 0.8555, 0.4306], ["O", "2i", 0.4662, 0.2514, 0.9179]], "relaxed_in": "r²SCAN", "starting_structure": "a measured one from the Crystallography Open Database"}, "values": {"electron_mass_mₑ": 0.99, "electron_masses_by_direction_mₑ": {"at 4° from b": 0.48, "at 4° from a": 1.1, "normal to the ab plane": "over 50"}, "electron_density_of_states_mass_mₑ": 1.6, "effective_density_of_conduction_states_at_300_K_per_cm3": 5.2e+19, "conduction_bottom_at": "zone-boundary point k = (0, 0, 0.5)", "distance_to_the_next_conduction_band_eV": 0.04, "hole_mass_mₑ": 2.6, "hole_masses_by_direction_mₑ": {"at 3° from the normal to the bc plane": 1.4, "at 4° from b": 2.7, "at 3° from the normal to the ab plane": 12}, "hole_density_of_states_mass_mₑ": 3.8, "effective_density_of_valence_states_at_300_K_per_cm3": 1.9e+20, "valence_top_at": "near k = (−0.01, 0.1, 0.54)", "distance_to_the_next_valence_band_eV": 0.0}, "ground_state": {"method": "r²SCAN", "program": "dft", "energy_above_hull_meV_per_atom": 0, "magnetic_order": "none"}, "notes_on_the_results": {"notes": ["Electrons, whose edge lies at the zone-boundary point k = (0, 0, 0.5): 0.48 mₑ at 4° from b, 1.09 at 4° from a and 99 normal to the ab plane, with a harmonic mean of 0.99. Their density-of-states mass, with all bands and valleys, is 1.63 mₑ. At the edge's own wavevector, the next band lies 0.05 eV higher. Among the states within 0.1 eV of the edge, that vertical distance falls to about 0.04 eV.", "The remaining notes are on the crystal's structure and ground state.", "The ground state's band edges weren't searched for again with spin–orbit coupling, so its gap with that may be too wide."]}, "run_times": {"this_property": ["r²SCAN single point with band energies, 6 runs (64 atoms, 18 k-points): from 16 s (bands at 1 k-point) to 2.8 min (bands at 320 k-points) on 16 vCPUs (Intel Xeon), summing to 8.9 min.", "BoltzTraP2, band interpolation and Boltzmann transport (64 atoms, 9 bands, 505 irreducible k-points): 4 s on 4 vCPUs (Intel Xeon).", "Together these used 2.4 vCPU-hours."]}}